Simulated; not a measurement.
{"formula": "Rb3CrCl6", "space_group": "R-3c", "property": "band gap", "method": {"name": "HSE06, without phonons or spin–orbit coupling", "program": "dft", "known_error": "In our tests on 44 magnetic insulators of 3d metals, HSE06 missed the measured gap, mostly an edge of absorption, by 0.7 eV on average, and was usually too wide."}, "notes": ["The least direct gap is taken within one spin.", "Excitations within a partly filled d shell can absorb light far below this gap.", "Coordinates of k are in the reciprocal axes of the conventional cell.", "The remaining notes are on the crystal's structure and ground state.", "r²SCAN+U+rVV10 can choose the wrong magnetic order, or give one to a crystal that really has none."], "caution": "The crystal's structure or ground state is in some doubt; see the notes after the results.", "structure": {"cell": {"a": 12.003, "c": 14.737}, "sites": [["Rb", "18e", 0.3579, 0, 0.25], ["Cr", "6b", 0, 0, 0], ["Cl", "36f", 0.0166, 0.1683, 0.4059]], "relaxed_in": "r²SCAN+U+rVV10 (U = 1 eV on Cr)", "starting_structure": "a guess, made by putting other elements into another crystal's structure, and relaxing or resizing it with learned potentials"}, "values": {"band_gap_eV": 4.2, "gap_type": "between opposite spins", "valence_top_at": "zone-boundary point k = (0, 0.5, 1)", "conduction_bottom_at": "Γ", "least_direct_gap_eV": 4.25, "least_direct_gap_at": "zone-boundary point k = (0, 0.5, 1)", "sizes_of_the_largest_moments_within_atomic_spheres_μB": {"Cr": 2.78}}, "ground_state": {"method": "r²SCAN+U+rVV10", "program": "dft", "energy_above_hull_meV_per_atom": 9, "band_gap_eV": 3.05, "magnetic_order": "ferromagnetic", "kind_of_order_is_decided_in_this_method": false}, "notes_on_the_results": {"notes": ["The valence top is in the minority spin, and the conduction bottom in the other.", "The remaining notes are on the crystal's structure and ground state.", "An estimate puts this formula's other structure higher. It rests on a stored DFT result in the DFT code's r²SCAN+U, shifted by a fit to the scale of the DFT code's r²SCAN+U+rVV10. Only the shift depends on a structure that a learned potential relaxed.", "The magnetic order is undecided, since the lowest states are too close to rank with confidence. The spins lie 7.4 Å or more apart and hardly couple, so they would be paramagnetic at all but the lowest temperatures.", "The gap depends on the order: in r²SCAN+U+rVV10 and on the same k-points, another state, with opposed spins and no net moment, has a gap that is 0.09 eV wider."]}, "run_times": {"this_property": ["HSE06 single point with band energies (20 atoms, 3×3×3 k-mesh, bands at 3 k-points, spin-polarised): 59 s on 16 vCPUs (AMD EPYC)."]}}